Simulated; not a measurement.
{"material": "amorphous SiO₂/largely crystalline HfO₂ with an oxide layer of 50% In and 50% Ti", "family": "dipole layers between amorphous silica and largely crystalline hafnia", "design": {"dopant": "In", "codopant": "Ti", "share": 50}, "added_cations_1e14_per_cm2": {"In": 3.63, "Ti": 3.63}, "method": "Learned potentials made this structure. NEP89 quenched the two films, and PET-MAD relaxed them, and then, with every mass set to 25 u, melted the middle of the stack at 5000 K, held it at 3200 K for 4.5 ps, cooled it to 1400 K in 9 ps and then to 100 K, and relaxed it. r²SCAN at 500 eV (PAW, Γ point, dipole correction) then relaxed it for up to 12 steps, towards 0.12 eV/Å. Atoms tagged 0 stayed where the potentials put them, and those tagged 2 moved as one body. The undoped stacks' and crystalline oxides' values were calculated beforehand in the DFT code, with the same PAW files. A threshold shift is the vacuum step of a blank, which is the same stack with a layer of HfO₂, less this stack's.", "check_against_measurements": "This method missed its check: for six elements, differences between mean shifts were 0.32 V off, where 0.25 was allowed and predicting no change gives 0.44. That supports a large change's direction, and not its size. The other quantities are unchecked. No measured shift was compared for In. Measured with Ti alone, in other stacks: about +0.25 V for 1 nm of its oxide (Maeng et al., Applied Physics Letters 96, 082905, 2010).", "limits": "There is no silicon channel, gate metal or fixed charge, and the layer was put at the interface by hand. The potentials have no explicit long-range electrostatics. PET-MAD's energies favour large dipoles more than r²SCAN's do, so it probably exaggerates differences between layers. The slab's free faces can set its gap. The melt's height is fixed by an assumed volume for each oxide, which the added thickness mostly repeats.", "note": "This is one small glass. Its step scatters from glass to glass by 0.6 to 1.2 V, depending on the layer, so only the mean of many is a prediction. A state's shares are as the DFT code divides it among the atoms, and another division would give other shares.", "zero_of_the_shifts": "The blank only adds HfO₂ to HfO₂, which should shift nothing, yet its vacuum step lies 0.26 ± 0.05 V from that of the stack with no layer, for an unknown cause. So the zero of these shifts is unsure by about that much, and those from the blank were mostly more negative than the measured ones. This layer's mean shift is negative from the blank and positive from the stack with no layer, so the calculation doesn't show which way it moves a threshold.", "threshold_shift_of_all_cells_V": {"mean": -0.048, "standard_error": 0.059, "cells": 126, "mean_from_the_stack_with_no_layer": 0.223}, "r2SCAN": {"vacuum_step_hafnia_less_silica_eV": -1.796, "slab_gap_eV": 2.577, "highest_filled_state_shares": {"Si": 0.0, "O": 0.94, "Hf": 0.04, "In": 0.01, "Ti": 0.01}, "lowest_empty_state_shares": {"Si": 0.01, "O": 0.2, "Hf": 0.01, "In": 0.01, "Ti": 0.78}, "threshold_shift_V": 0.179, "largest_force_left_eV_per_angstrom": 0.111, "dopants": {"In": {"effective_coordination_number": 4.53, "oxygen_bond_angstrom": 2.125, "share_of_its_oxygens_on_Si": 0.39, "share_of_its_oxygens_on_Hf": 0.5}, "Ti": {"effective_coordination_number": 4.04, "oxygen_bond_angstrom": 1.858, "share_of_its_oxygens_on_Si": 0.36, "share_of_its_oxygens_on_Hf": 0.43}}, "Si_O_Si_bridges": 41, "oxygens_on_one_Si": 14, "O_O_bonds": 0}, "structure_from_the_learned_potentials": {"cell_angstrom": [10.5, 10.5, 29.0], "elements": "Si O Si O O O O O O Si O O O O Si Si O Si O Si O O O O Si O Si Si O O Si O O Si Si Si O O O Si O Si O O O Si Si Si Si O O O O O O O O O O O Si Si O O Si O O Si O O O O Hf O O O O O O O O O O O Hf Hf Hf O Hf O O O O O Hf Hf O O Hf O Hf O O O Hf O O O O Hf Hf O O Hf O O O O Hf Hf O O Hf Hf O O Hf O O Hf O O O Hf Hf O O O Hf O Hf O Hf O O O In O O O Ti In O O Ti Ti In O O O O O O O In Ti", "tags": "1110101011001010111000011000011000001001101011011110011011100010000111001111212221121112122211122121222212112221222121112112111221111221122122221111111111111111111111", "positions_angstrom": [[7.302, 8.168, 16.53], [10.429, 0.742, 10.15], [2.475, 8.613, 11.628], [9.895, 1.526, 6.227], [5.998, 3.91, 12.475], [2.95, 8.216, 5.505], [6.757, 6.875, 17.289], [3.954, 6.67, 8.93], [7.065, 8.278, 14.916], [10.383, 9.834, 10.932], [7.539, 0.433, 5.459], [5.524, 9.154, 5.43], [2.033, 7.071, 11.899], [8.316, 4.594, 7.871], [7.48, 10.449, 11.607], [4.426, 3.384, 8.753], [8.0, 0.175, 20.006], [7.204, 4.661, 9.055], [1.907, 2.348, 10.518], [0.412, 2.685, 6.77], [1.203, 8.597, 7.416], [1.874, 0.763, 8.395], [1.94, 2.366, 6.354], [7.251, 6.118, 9.693], [9.302, 6.089, 13.064], [10.326, 4.081, 6.205], [7.068, 9.426, 5.9], [8.041, 10.284, 8.5], [0.317, 2.795, 8.399], [5.461, 8.582, 10.013], [1.874, 2.814, 12.08], [9.375, 7.399, 7.451], [2.1, 6.208, 6.999], [9.219, 7.242, 5.833], [4.06, 9.236, 6.16], [2.875, 1.327, 7.205], [3.212, 2.407, 12.847], [3.12, 4.274, 8.425], [8.546, 5.795, 5.508], [6.273, 5.34, 13.233], [6.765, 9.191, 12.34], [1.636, 7.568, 6.227], [9.528, 5.142, 14.332], [5.764, 4.244, 8.4], [7.411, 3.524, 10.243], [6.229, 2.911, 11.177], [8.265, 1.59, 6.336], [4.163, 8.275, 9.184], [1.259, 5.798, 11.267], [4.84, 2.866, 10.295], [7.674, 10.117, 10.034], [0.289, 7.352, 5.3], [3.415, 0.221, 6.161], [10.189, 5.866, 11.727], [2.875, 8.8, 10.057], [9.588, 9.929, 8.164], [8.182, 0.24, 14.445], [6.776, 1.425, 11.742], [9.141, 10.278, 12.06], [7.849, 1.303, 7.914], [10.303, 8.498, 8.214], [2.657, 5.803, 8.474], [1.48, 5.864, 9.638], [7.112, 9.356, 7.532], [8.732, 4.411, 6.327], [4.313, 8.902, 7.711], [8.168, 8.371, 5.299], [0.988, 1.687, 9.385], [1.164, 9.585, 11.876], [10.332, 8.506, 9.918], [4.19, 2.051, 7.85], [7.878, 3.098, 5.834], [6.072, 2.9, 19.597], [9.636, 5.644, 17.271], [4.335, 5.862, 20.033], [7.166, 8.332, 19.585], [0.782, 4.268, 23.7], [1.291, 4.407, 15.811], [4.284, 4.268, 23.7], [0.783, 9.517, 23.701], [9.535, 1.859, 21.691], [4.416, 0.425, 20.045], [0.089, 10.099, 14.805], [7.784, 9.516, 23.7], [9.448, 1.62, 19.279], [5.133, 8.69, 13.918], [3.404, 7.48, 17.165], [4.285, 9.517, 23.7], [5.961, 9.941, 19.07], [6.034, 9.834, 21.881], [6.032, 1.861, 21.691], [9.535, 9.834, 21.88], [2.588, 0.344, 17.999], [5.157, 0.03, 14.643], [2.713, 4.959, 19.22], [2.533, 8.366, 23.271], [4.28, 7.076, 23.638], [0.756, 1.067, 20.009], [9.535, 3.117, 23.273], [4.48, 3.13, 15.862], [4.284, 5.702, 22.17], [7.786, 4.267, 23.701], [7.786, 7.075, 23.641], [4.285, 1.827, 23.648], [9.094, 8.628, 20.056], [2.534, 4.586, 21.882], [9.667, 6.922, 19.278], [8.994, 8.286, 16.369], [9.535, 4.581, 21.878], [6.034, 3.116, 23.274], [9.535, 8.366, 23.272], [7.32, 3.121, 16.186], [0.784, 7.075, 23.645], [4.286, 0.455, 22.175], [2.528, 7.112, 21.687], [4.745, 8.279, 18.516], [0.785, 1.826, 23.646], [6.282, 1.395, 18.305], [9.865, 4.097, 16.001], [0.167, 7.455, 17.618], [2.536, 1.864, 21.692], [6.839, 9.623, 17.17], [9.414, 4.847, 19.248], [2.534, 3.118, 23.275], [10.37, 9.185, 18.693], [0.784, 4.909, 20.046], [2.721, 1.55, 19.483], [6.035, 4.584, 21.882], [6.035, 7.11, 21.689], [6.08, 6.555, 19.226], [7.665, 5.673, 20.089], [9.886, 3.252, 18.033], [4.074, 3.188, 19.755], [7.785, 0.452, 22.173], [0.784, 5.704, 22.171], [9.685, 2.243, 15.164], [4.259, 7.803, 15.445], [7.784, 1.825, 23.643], [0.786, 0.454, 22.174], [1.867, 6.678, 18.413], [7.786, 5.701, 22.171], [9.537, 7.109, 21.689], [6.034, 8.367, 23.271], [2.535, 9.838, 21.883], [1.66, 8.472, 16.616], [3.628, 5.339, 17.28], [0.972, 0.053, 16.802], [0.569, 2.091, 12.799], [2.165, 3.181, 18.217], [8.121, 3.124, 19.808], [8.945, 9.001, 14.57], [7.638, 1.057, 16.412], [1.799, 4.44, 11.962], [6.182, 5.193, 14.834], [2.632, 3.449, 16.47], [9.964, 1.099, 13.893], [6.556, 7.34, 11.104], [3.626, 9.023, 12.661], [9.451, 7.677, 13.462], [7.734, 5.879, 12.623], [2.155, 1.79, 15.755], [5.405, 6.654, 12.77], [9.45, 0.743, 17.458], [6.086, 4.488, 18.281], [3.829, 1.478, 14.494], [5.905, 4.206, 16.367]]}, "structure_after_r2SCAN": {"cell_angstrom": [10.5, 10.5, 29.0], "elements": "Si O Si O O O O O O Si O O O O Si Si O Si O Si O O O O Si O Si Si O O Si O O Si Si Si O O O Si O Si O O O Si Si Si Si O O O O O O O O O O O Si Si O O Si O O Si O O O O Hf O O O O O O O O O O O Hf Hf Hf O Hf O O O O O Hf Hf O O Hf O Hf O O O Hf O O O O Hf Hf O O Hf O O O O Hf Hf O O Hf Hf O O Hf O O Hf O O O Hf Hf O O O Hf O Hf O Hf O O O In O O O Ti In O O Ti Ti In O O O O O O O In Ti", "tags": "1110101011001010111000011000011000001001101011011110011011100010000111001111212221121112122211122121222212112221222121112112111221111221122122221111111111111111111111", "positions_angstrom": [[7.443, 8.092, 16.336], [10.473, 0.753, 10.152], [2.497, 8.609, 11.627], [9.895, 1.526, 6.227], [6.014, 3.918, 12.415], [2.95, 8.216, 5.505], [6.925, 6.798, 17.097], [3.954, 6.67, 8.93], [7.175, 8.221, 14.735], [10.435, 9.826, 10.892], [7.539, 0.433, 5.459], [5.524, 9.154, 5.43], [2.051, 7.07, 11.908], [8.316, 4.594, 7.871], [7.532, 10.467, 11.594], [4.426, 3.384, 8.753], [8.117, 0.112, 19.759], [7.204, 4.664, 9.034], [1.984, 2.38, 10.448], [0.412, 2.685, 6.77], [1.203, 8.597, 7.416], [1.874, 0.763, 8.395], [1.94, 2.366, 6.354], [7.254, 6.141, 9.616], [9.332, 6.046, 12.914], [10.326, 4.081, 6.205], [7.068, 9.426, 5.9], [8.041, 10.284, 8.5], [0.317, 2.795, 8.399], [5.439, 8.616, 10.021], [1.992, 2.823, 12.01], [9.375, 7.399, 7.451], [2.1, 6.208, 6.999], [9.219, 7.242, 5.833], [4.06, 9.236, 6.16], [2.875, 1.327, 7.205], [3.332, 2.378, 12.751], [3.12, 4.274, 8.425], [8.546, 5.795, 5.508], [6.308, 5.362, 13.116], [6.829, 9.187, 12.289], [1.636, 7.568, 6.227], [9.544, 5.097, 14.177], [5.764, 4.244, 8.4], [7.438, 3.534, 10.219], [6.259, 2.908, 11.139], [8.265, 1.59, 6.336], [4.158, 8.274, 9.178], [1.326, 5.782, 11.246], [4.866, 2.844, 10.275], [7.691, 10.107, 10.03], [0.289, 7.352, 5.3], [3.415, 0.221, 6.161], [10.241, 5.759, 11.617], [2.871, 8.789, 10.052], [9.588, 9.929, 8.164], [8.276, 0.217, 14.265], [6.827, 1.437, 11.724], [9.197, 10.256, 12.01], [7.849, 1.303, 7.914], [10.303, 8.498, 8.214], [2.657, 5.803, 8.474], [1.495, 5.877, 9.625], [7.112, 9.356, 7.532], [8.732, 4.411, 6.327], [4.313, 8.902, 7.711], [8.168, 8.371, 5.299], [1.012, 1.704, 9.375], [1.192, 9.586, 11.862], [10.35, 8.493, 9.908], [4.19, 2.051, 7.85], [7.878, 3.098, 5.834], [6.179, 2.836, 19.363], [9.761, 5.572, 17.046], [4.457, 5.775, 19.785], [7.315, 8.261, 19.376], [0.903, 4.205, 23.434], [1.385, 4.33, 15.563], [4.404, 4.205, 23.434], [0.904, 9.454, 23.435], [9.656, 1.796, 21.425], [4.529, 0.357, 19.791], [0.176, 10.025, 14.62], [7.904, 9.453, 23.434], [9.555, 1.564, 19.027], [5.235, 8.674, 13.803], [3.507, 7.432, 16.998], [4.405, 9.454, 23.434], [6.1, 9.862, 18.866], [6.155, 9.771, 21.615], [6.153, 1.798, 21.425], [9.655, 9.771, 21.614], [2.707, 0.242, 17.74], [5.37, 0.017, 14.563], [2.84, 4.869, 18.961], [2.653, 8.303, 23.005], [4.401, 7.014, 23.372], [0.871, 0.976, 19.745], [9.655, 3.054, 23.007], [4.598, 3.039, 15.661], [4.405, 5.639, 21.904], [7.906, 4.204, 23.435], [7.907, 7.012, 23.375], [4.406, 1.764, 23.382], [9.245, 8.574, 19.787], [2.654, 4.523, 21.616], [9.755, 6.862, 19.017], [9.121, 8.22, 16.135], [9.655, 4.518, 21.612], [6.155, 3.054, 23.008], [9.655, 8.303, 23.006], [7.464, 3.088, 15.967], [0.904, 7.012, 23.379], [4.406, 0.392, 21.909], [2.649, 7.049, 21.421], [4.883, 8.205, 18.339], [0.905, 1.763, 23.38], [6.377, 1.33, 18.068], [9.956, 4.023, 15.795], [0.3, 7.362, 17.37], [2.656, 1.801, 21.427], [6.971, 9.532, 16.986], [9.533, 4.783, 19.013], [2.654, 3.056, 23.009], [10.528, 9.113, 18.42], [0.905, 4.847, 19.793], [2.832, 1.462, 19.214], [6.156, 4.521, 21.617], [6.155, 7.047, 21.423], [6.206, 6.495, 19.002], [7.781, 5.593, 19.841], [10.026, 3.186, 17.813], [4.18, 3.106, 19.502], [7.906, 0.389, 21.907], [0.904, 5.641, 21.905], [9.816, 2.151, 15.036], [4.435, 7.772, 15.333], [7.904, 1.762, 23.377], [0.906, 0.391, 21.908], [1.97, 6.61, 18.204], [7.907, 5.638, 21.905], [9.658, 7.046, 21.423], [6.154, 8.304, 23.005], [2.656, 9.775, 21.618], [1.783, 8.385, 16.367], [3.73, 5.287, 17.062], [1.034, -0.054, 16.613], [0.677, 2.102, 12.694], [2.276, 3.092, 17.96], [8.222, 3.053, 19.554], [9.027, 8.968, 14.35], [7.66, 0.994, 16.186], [1.933, 4.451, 11.938], [6.268, 5.214, 14.713], [2.728, 3.362, 16.209], [10.086, 1.056, 13.734], [6.614, 7.377, 11.016], [3.642, 9.059, 12.658], [9.531, 7.641, 13.244], [7.761, 5.882, 12.481], [2.237, 1.701, 15.535], [5.436, 6.675, 12.669], [9.491, 0.661, 17.241], [6.189, 4.416, 18.054], [3.941, 1.357, 14.339], [6.012, 4.129, 16.168]]}, "run_times": ["melt and quench of 2 cells with the learned potential PET-MAD, 64 runs (166 atoms): 2,006 to 6,057 s each on 4 vCPUs (AMD EPYC, Intel Xeon).", "r²SCAN relaxation, 127 runs (166 atoms): 87 to 971 s each on 16 vCPUs (AMD EPYC, Intel Xeon).", "HSE06 single point, 4 runs (166 atoms): 554 to 1,938 s each on 16 vCPUs (AMD EPYC, Intel Xeon)."]}